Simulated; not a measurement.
{"material": "amorphous Al₅₅Hf₄₅ oxynitride with 24% N", "family": "amorphous high-κ oxides", "design": {"base": "Al", "second": "Hf", "second_percent": 45, "third": null, "third_percent": 0, "fourth": null, "fourth_percent": 0, "nitrogen": 24}, "nominal_atomic_percent": {"Al": 21.65, "Hf": 17.72, "N": 14.55, "O": 46.08}, "method": "One cell of this glass, which learned potentials quenched from the melt and DFT then relaxed. One cell's values scatter about the glass's. Springs kept the hot anions from pairing. So fast a quench leaves more disorder than a real glass has, and the composition may really crystallise or unmix. VASP then calculated the cells in r²SCAN+rVV10 at one k-point, without spin. A cell counts as relaxed if no force is over 0.15 eV/Å. A learned potential proposes how the ions follow a strain or a field, and directions in which it slides are pinned. That can leave one cell's modulus a fifth too high. The moduli are Voigt's averages, an upper bound. Neighbours are counted within 1.32 times the cation's usual distance to its three nearest anions, and their means are over the cations. The mean bond length averages each kind of bond's median. The formation energy is from the elements' crystals and molecules, whose runs had their own cutoff and k-meshes, with no correction. The electrons' responses are plain r²SCAN's. The spectrum is of independent electrons on a finer mesh, with the empty bands raised by HSE06's shift. Tauc's line is fitted where α is 30,000 to 200,000 per cm, and no gap is given where it ends well below the cells' lowest transitions. The index is at 633 nm, from ε∞ in a finite field, with that spectrum's dispersion.", "check_against_measurements": {"summary": "Against measurements on dense films and bulk glasses of oxides and oxynitrides, this method's mean error, and its root-mean-square error in a change, were: density 1% low and 5% (45 cases); Young's modulus 18% low and 21% (29 cases); index 1% high and 3% (34 cases); dielectric constant κ 3% low and 37% (76 cases); Tauc gap 13% low and 23% (31 cases, and 1 with no value). Over amorphous materials of all sorts, they were 1% high and 2% for 50 bond lengths, and 1% high and 13% for 53 coordination numbers. No formation energy or thermal conductivity was compared.", "properties": {"density": {"bar": "met", "least_change_taken_as_resolved": "12%"}, "Young's modulus": {"bar": "missed, with an error in a change of 21% (23% among films), against a bar of 11% and 64% for predicting no change", "least_change_taken_as_resolved": "26%"}, "refractive index": {"bar": "missed, with an error in a change of 4.1% among films, against a bar of 3.5% and 19% for predicting no change", "least_change_taken_as_resolved": "7%"}, "dielectric constant κ": {"bar": "missed, with an error in a change of 37% (45% among films), against a bar of 15% and 90% for predicting no change", "least_change_taken_as_resolved": "57%"}, "Tauc gap": {"bar": "missed, with an error in a change of 23%, against a bar of 9% and 39% for predicting no change", "least_change_taken_as_resolved": "26%"}, "mean bond length": {"bar": "missed, with an error in a change of 2.7% among films, against a bar of 2% and 22% for predicting no change", "least_change_taken_as_resolved": "4%"}, "mean coordination number": {"bar": "missed, with an error in a change of 13% (15% among films), against a bar of 10% and 69% for predicting no change", "least_change_taken_as_resolved": "17%"}}}, "atoms_in_the_cell": {"Al": 21, "Hf": 18, "N": 15, "O": 45}, "density_g_per_cm3": 6.794, "youngs_modulus_gpa": 173.966, "mean_coordination": 5.154, "mean_bond_length_angstrom": 1.983, "formation_energy_ev_per_atom": -2.961, "static_dielectric_constant": 14.496, "refractive_index": 2.057, "tauc_gap_ev": 4.22, "bulk_modulus_gpa": 142.314, "shear_modulus_gpa": 67.103, "electronic_dielectric_constant": 4.086, "hse06_gap_between_levels_at_gamma_ev": 4.139, "failures": [], "structure_from_the_learned_potential": {"cubic_cell_side_angstrom": 10.476, "positions_angstrom": {"Al": [[9.884, 7.668, 5.566], [0.86, 5.324, 9.061], [0.141, 5.052, 4.961], [5.67, 4.55, 1.611], [1.389, 8.117, 7.863], [6.786, 2.274, 0.583], [5.642, 5.93, 6.754], [10.156, 6.693, 2.724], [0.015, 7.949, 0.051], [2.788, 9.112, 10.116], [8.433, 4.55, 6.501], [8.089, 6.909, 8.481], [6.613, 0.894, 4.071], [3.718, 0.913, 3.941], [1.163, 1.202, 3.555], [7.567, 7.979, 0.862], [2.733, 5.443, 6.781], [6.119, 3.848, 4.627], [7.544, 8.449, 3.621], [5.676, 10.208, 9.221], [6.885, 2.118, 8.174]], "Hf": [[8.593, 4.66, 10.076], [2.718, 6.212, 1.055], [3.961, 1.043, 0.922], [8.83, 3.388, 2.695], [1.241, 0.113, 6.342], [9.267, 10.217, 8.998], [9.324, 0.15, 1.726], [3.817, 2.28, 6.559], [7.181, 9.242, 6.801], [1.54, 3.277, 1.432], [4.72, 8.888, 2.811], [3.518, 5.348, 4.068], [4.193, 8.626, 5.962], [0.875, 2.065, 8.869], [5.5, 6.95, 9.518], [3.966, 3.913, 9.479], [1.708, 8.565, 3.102], [9.052, 1.646, 5.825]], "N": [[0.965, 7.274, 1.47], [2.45, 4.698, 2.483], [4.027, 6.514, 5.943], [7.366, 0.329, 8.414], [2.175, 4.781, 10.199], [0.007, 0.639, 4.851], [2.693, 1.671, 2.508], [7.44, 6.472, 10.241], [9.004, 9.11, 0.379], [0.558, 7.366, 4.195], [6.422, 7.329, 7.61], [10.186, 0.982, 7.536], [1.079, 8.95, 9.441], [7.329, 2.644, 3.958], [3.21, 9.513, 4.298]], "O": [[10.295, 1.084, 10.296], [5.079, 3.019, 0.855], [6.133, 8.74, 10.15], [2.346, 1.328, 7.654], [6.825, 5.06, 5.732], [8.629, 7.489, 2.472], [3.247, 9.48, 1.416], [5.404, 4.867, 3.281], [8.736, 8.486, 8.025], [4.976, 5.246, 8.316], [3.521, 7.157, 2.886], [2.678, 9.049, 7.133], [4.749, 5.486, 0.463], [2.439, 1.522, 5.117], [1.864, 4.932, 5.306], [5.914, 0.827, 0.184], [10.034, 4.054, 0.904], [5.027, 1.31, 5.129], [7.491, 0.375, 5.571], [2.609, 2.269, 10.293], [9.684, 3.592, 5.456], [0.08, 2.309, 2.67], [2.892, 3.886, 7.651], [8.254, 5.196, 8.118], [8.286, 8.257, 5.224], [7.378, 4.201, 1.391], [3.876, 10.386, 9.629], [9.849, 5.07, 3.342], [10.035, 6.423, 9.617], [5.865, 8.765, 4.615], [7.733, 2.903, 6.904], [3.526, 7.513, 10.015], [6.356, 8.003, 2.205], [7.406, 3.033, 9.598], [10.463, 3.842, 8.69], [5.087, 2.386, 8.179], [4.428, 3.843, 5.33], [1.624, 6.354, 7.807], [5.254, 9.718, 7.338], [7.822, 10.169, 3.067], [8.219, 1.797, 1.458], [9.619, 5.987, 6.1], [0.657, 10.158, 2.486], [0.313, 8.718, 6.615], [5.158, 0.458, 2.788]]}}, "structure_relaxed_by_dft": {"cubic_cell_side_angstrom": 10.48, "positions_angstrom": {"Al": [[9.887, 7.672, 5.575], [0.859, 5.311, 9.079], [0.142, 5.077, 4.947], [5.678, 4.564, 1.61], [1.398, 8.095, 7.869], [6.791, 2.286, 0.579], [5.627, 5.916, 6.744], [10.157, 6.696, 2.715], [0.007, 7.946, 0.054], [2.773, 9.119, 10.125], [8.434, 4.559, 6.496], [8.037, 6.924, 8.457], [6.626, 0.903, 4.056], [3.727, 0.925, 3.953], [1.159, 1.194, 3.553], [7.553, 7.999, 0.853], [2.724, 5.416, 6.786], [6.107, 3.831, 4.634], [7.551, 8.466, 3.615], [5.671, 10.226, 9.215], [6.901, 2.126, 8.183]], "Hf": [[8.599, 4.683, 10.073], [2.72, 6.216, 1.066], [3.968, 1.042, 0.925], [8.83, 3.398, 2.679], [1.262, 0.105, 6.362], [9.288, 10.206, 8.992], [9.347, 0.176, 1.715], [3.827, 2.26, 6.579], [7.186, 9.274, 6.788], [1.537, 3.279, 1.437], [4.709, 8.893, 2.833], [3.51, 5.336, 4.074], [4.221, 8.614, 6.001], [0.89, 2.069, 8.874], [5.474, 6.962, 9.517], [3.975, 3.91, 9.49], [1.708, 8.561, 3.123], [9.077, 1.661, 5.827]], "N": [[0.97, 7.294, 1.478], [2.43, 4.713, 2.486], [4.01, 6.508, 5.945], [7.392, 0.334, 8.42], [2.185, 4.771, 10.214], [0.022, 0.621, 4.862], [2.695, 1.674, 2.527], [7.429, 6.493, 10.225], [9.01, 9.125, 0.381], [0.563, 7.335, 4.205], [6.376, 7.354, 7.576], [10.203, 0.99, 7.536], [1.062, 8.952, 9.435], [7.333, 2.651, 3.936], [3.226, 9.509, 4.324]], "O": [[10.318, 1.072, 10.297], [5.088, 3.03, 0.857], [6.13, 8.749, 10.136], [2.362, 1.313, 7.675], [6.821, 5.048, 5.731], [8.63, 7.499, 2.469], [3.241, 9.476, 1.425], [5.384, 4.838, 3.285], [8.726, 8.48, 8.014], [4.978, 5.243, 8.319], [3.523, 7.151, 2.888], [2.699, 9.027, 7.159], [4.749, 5.493, 0.459], [2.461, 1.497, 5.146], [1.856, 4.902, 5.316], [5.916, 0.84, 0.171], [10.039, 4.048, 0.897], [5.053, 1.333, 5.118], [7.507, 0.393, 5.562], [2.622, 2.26, 10.315], [9.689, 3.606, 5.449], [0.065, 2.28, 2.653], [2.89, 3.864, 7.668], [8.243, 5.218, 8.11], [8.3, 8.286, 5.22], [7.386, 4.23, 1.385], [3.874, 10.386, 9.647], [9.852, 5.072, 3.327], [10.049, 6.404, 9.657], [5.883, 8.776, 4.628], [7.753, 2.905, 6.909], [3.511, 7.521, 10.008], [6.351, 8.027, 2.204], [7.413, 3.049, 9.601], [10.457, 3.836, 8.696], [5.104, 2.378, 8.196], [4.423, 3.845, 5.361], [1.62, 6.331, 7.816], [5.262, 9.776, 7.342], [7.836, 10.186, 3.058], [8.221, 1.805, 1.444], [9.604, 5.993, 6.089], [0.657, 10.149, 2.502], [0.329, 8.713, 6.62], [5.158, 0.457, 2.786]]}}, "run_times": ["melt and quench on the learned potential PET-MAD-S 1.6 (with VASP's single points, to correct its pressure), 6 runs (97 to 104 atoms): 5,265 to 9,184 s each on 4 vCPUs (AMD EPYC).", "r²SCAN+rVV10 relaxation in VASP, 6 runs (97 to 104 atoms): 260 to 743 s each on 16 vCPUs (AMD EPYC, Intel Xeon).", "r²SCAN response to a field in VASP, 4 runs (97 to 104 atoms): 1,126 to 1,671 s each on 16 vCPUs (AMD EPYC).", "r²SCAN+rVV10 force constants in VASP, 4 runs (97 to 104 atoms): 558 to 702 s each on 16 vCPUs (AMD EPYC, Intel Xeon).", "r²SCAN+rVV10 elastic constants in VASP, 6 runs (97 to 104 atoms): 669 to 2,285 s each on 16 vCPUs (AMD EPYC, Intel Xeon).", "HSE06 levels in VASP, 4 runs (97 to 104 atoms): 157 to 219 s each on 16 vCPUs (AMD EPYC).", "r²SCAN optical spectrum in VASP, 4 runs (97 to 104 atoms): 465 to 755 s each on 16 vCPUs (AMD EPYC, Intel Xeon)."]}